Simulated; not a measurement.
{"formula": "MgNiGa4O8", "space_group": "R3m", "property": "infrared spectrum", "method": {"name": "r²SCAN+U (U = 2.4 eV on Ni), from the harmonic vibrations at Γ and the Born charges, with those charges from Berry phases, and with the electronic permittivity in HSE06", "program": "dft", "known_error": "In our tests of r²SCAN on 200 measured infrared and Raman lines of 41 crystals, half of the frequencies were within 1.6% and nine in ten within 7%, soft ones worst, but no intensity was compared with a measurement; none of those tests was on a magnet."}, "notes": ["In our tests HSE06's electronic permittivity was 5% below the measured one in MnO, and 7 to 25% below PBEsol+U's in four oxides.", "By symmetry, the optical modes are 10A1 + 13E, seen in both Raman and infrared spectra; and 3A2, seen in neither.", "Only a few kinds of bond are examined in naming a mode's motion, so it may also stretch others.", "The lines are at their harmonic, transverse frequencies. Stability away from Γ wasn't calculated. Intensities are areas, averaged over directions and for a mole of the formula as it's written. A relative one has the largest as 100, and is null where symmetry forbids the line. Brackets give the direction of the field that is absorbed. Only the main shares of the kinetic energy are given.", "The remaining notes are on the crystal's structure and ground state.", "In our tests on oxides of divalent Mn or Ni, the gap in r²SCAN with a U was mostly too narrow, by up to 1.8 eV.", "r²SCAN+U can choose the wrong magnetic order, or give one to a crystal that really has none."], "values": {"infrared_active_lines": 23, "strongest_line_cm-1": 377, "its_intensity_km_per_mol": 3271, "total_intensity_km_per_mol": 8531, "highest_polar_longitudinal_frequency_cm-1": 720, "lines": [{"frequency_cm-1": 137, "symmetry": "A2", "relative_intensity": null, "raman_active": false, "kinetic_energy": "Ga 91%"}, {"frequency_cm-1": 139, "symmetry": "E (⊥ c)", "relative_intensity": 1, "raman_active": true, "kinetic_energy": "Ga 70%, Ni 22%"}, {"frequency_cm-1": 192, "symmetry": "E (⊥ c)", "relative_intensity": 0, "raman_active": true, "kinetic_energy": "Ga 90%"}, {"frequency_cm-1": 198, "symmetry": "A1 (∥ c)", "relative_intensity": 2, "raman_active": true, "kinetic_energy": "Ga 61%, Ni 25%"}, {"frequency_cm-1": 222, "symmetry": "E (⊥ c)", "relative_intensity": 0, "raman_active": true, "kinetic_energy": "Ga 55%, Ni 40%"}, {"frequency_cm-1": 251, "symmetry": "E (⊥ c)", "relative_intensity": 0, "raman_active": true, "kinetic_energy": "Ga 42%, Mg 32%, O 22%"}, {"frequency_cm-1": 258, "symmetry": "A1 (∥ c)", "relative_intensity": 3, "raman_active": true, "kinetic_energy": "Ga 32%, Mg 31%, O 24%"}, {"frequency_cm-1": 332, "symmetry": "E (⊥ c)", "relative_intensity": 0, "raman_active": true, "kinetic_energy": "O 98%", "motion": "stretches Ga–O"}, {"frequency_cm-1": 337, "symmetry": "A2", "relative_intensity": null, "raman_active": false, "kinetic_energy": "O 99%", "motion": "stretches Ga–O"}, {"frequency_cm-1": 352, "symmetry": "E (⊥ c)", "relative_intensity": 13, "raman_active": true, "kinetic_energy": "O 91%"}, {"frequency_cm-1": 377, "symmetry": "E (⊥ c)", "relative_intensity": 100, "raman_active": true, "kinetic_energy": "O 81%, Ga 18%", "motion": "stretches Ga–O"}, {"frequency_cm-1": 377, "symmetry": "A1 (∥ c)", "relative_intensity": 21, "raman_active": true, "kinetic_energy": "Ni 38%, O 26%, Mg 18%"}, {"frequency_cm-1": 389, "symmetry": "A1 (∥ c)", "relative_intensity": 10, "raman_active": true, "kinetic_energy": "Ga 82%"}, {"frequency_cm-1": 390, "symmetry": "E (⊥ c)", "relative_intensity": 2, "raman_active": true, "kinetic_energy": "Ga 41%, Mg 38%"}, {"frequency_cm-1": 395, "symmetry": "A1 (∥ c)", "relative_intensity": 25, "raman_active": true, "kinetic_energy": "Ga 37%, O 35%, Mg 24%"}, {"frequency_cm-1": 424, "symmetry": "E (⊥ c)", "relative_intensity": 16, "raman_active": true, "kinetic_energy": "O 87%"}, {"frequency_cm-1": 455, "symmetry": "A2", "relative_intensity": null, "raman_active": false, "kinetic_energy": "O 92%", "motion": "stretches Ga–O"}, {"frequency_cm-1": 469, "symmetry": "A1 (∥ c)", "relative_intensity": 0, "raman_active": true, "kinetic_energy": "O 86%", "motion": "stretches Ga–O"}, {"frequency_cm-1": 504, "symmetry": "E (⊥ c)", "relative_intensity": 0, "raman_active": true, "kinetic_energy": "O 83%", "motion": "stretches Ga–O"}, {"frequency_cm-1": 542, "symmetry": "E (⊥ c)", "relative_intensity": 0, "raman_active": true, "kinetic_energy": "O 98%", "motion": "stretches Ga–O"}, {"frequency_cm-1": 553, "symmetry": "A1 (∥ c)", "relative_intensity": 14, "raman_active": true, "kinetic_energy": "O 94%"}, {"frequency_cm-1": 583, "symmetry": "E (⊥ c)", "relative_intensity": 34, "raman_active": true, "kinetic_energy": "O 93%", "motion": "stretches Ga–O"}, {"frequency_cm-1": 609, "symmetry": "A1 (∥ c)", "relative_intensity": 9, "raman_active": true, "kinetic_energy": "O 85%", "motion": "stretches Mg–O"}, {"frequency_cm-1": 642, "symmetry": "E (⊥ c)", "relative_intensity": 8, "raman_active": true, "kinetic_energy": "O 88%", "motion": "stretches Mg–O and Ga–O"}, {"frequency_cm-1": 679, "symmetry": "A1 (∥ c)", "relative_intensity": 0, "raman_active": true, "kinetic_energy": "O 99%", "motion": "stretches Ga–O"}, {"frequency_cm-1": 717, "symmetry": "A1 (∥ c)", "relative_intensity": 0, "raman_active": true, "kinetic_energy": "O 100%", "motion": "stretches Ga–O and Mg–O"}]}, "structure": {"cell": {"a": 5.879, "c": 14.365}, "sites": [["Mg", "3a", 0, 0, 0], ["Ni", "3a", 0, 0, 0.3761], ["Ga", "3a", 0, 0, 0.7567], ["Ga", "9b", 0.1628, 0.8372, 0.2121], ["O", "3a", 0, 0, 0.136], ["O", "3a", 0, 0, 0.6229], ["O", "9b", 0.1585, 0.8415, 0.4672], ["O", "9b", 0.1788, 0.8212, 0.9533]], "relaxed_in": "r²SCAN+U (U = 2.4 eV on Ni)", "starting_structure": "a calculated one from the Alexandria database"}, "ground_state": {"method": "r²SCAN+U", "program": "dft", "energy_above_hull_meV_per_atom": 30, "magnetic_order": "antiferromagnetic"}, "notes_on_the_results": {"notes": ["The Born charges, as means over directions and each element's atoms, are 2.10 for Mg, 1.84 for Ni, 3.10 for Ga and −2.04 for O. A line's dipole needn't follow from the mean Born charges, since their principal values run from −2.71 to −1.82 for O."]}, "run_times": {"this_property": ["r²SCAN+U finite-difference Γ-point phonons with their ground state (28 atoms, 64 k-points, spin-polarised): 27 min on 16 vCPUs (Intel Xeon).", "r²SCAN+U single point with Berry-phase polarisation, 23 runs (28 atoms, 5×5×5 k-mesh, spin-polarised): 24 s to 1.7 min each on 16 vCPUs (Intel Xeon), summing to 26 min.", "HSE06 single point (28 atoms, 25 k-points, spin-polarised): 70 s on 16 vCPUs (Intel Xeon).", "HSE06 DFPT permittivity and Born charges with their ground state (28 atoms, 25 k-points, further k-points of its own for the field's response, spin-polarised): 3.2 min on 32 vCPUs (Intel Xeon).", "Together these used 16 vCPU-hours."]}}